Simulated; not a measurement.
{"formula": "K2TcI4Cl2", "space_group": "C2/m", "property": "effective masses", "method": {"name": "r²SCAN+rVV10 without spin–orbit coupling or phonons, as the bare bands' conductivity masses, averaged over each edge's carriers at 300 K", "program": "The DFT code and BoltzTraP2 26.3.1"}, "notes": ["A carrier's mass is the harmonic mean over directions.", "The distance to the next band is the least at one k-point, among the states within 0.1 eV of the edge.", "Spin–orbit coupling on its heavy atoms can change the masses markedly.", "The moments are held in their order, which a real crystal may have lost at 300 K. Another order, even of nearly the same energy, can halve or double a heavy mass.", "Values are capped at 50 mₑ. A heavier mass is only rough, and the interpolation's noise can make it far too light.", "The remaining notes are on the crystal's structure and ground state.", "Without a U, the gap in r²SCAN+rVV10 of a compound with moments on an open d shell can be several times too narrow.", "r²SCAN+rVV10 can choose the wrong magnetic order, or give one to a crystal that really has none."], "caution": "Some of these results are doubtful; see the notes after them.", "values": {"electron_mass_mₑ": 6.4, "electron_masses_by_direction_mₑ": {"along b": 3.6, "along c": 5.5, "normal to the bc plane": "over 50"}, "electron_density_of_states_mass_mₑ": 7.0, "effective_density_of_conduction_states_at_300_K_per_cm3": 4.7e+20, "distance_to_the_next_conduction_band_of_its_spin_eV": 0.05, "hole_mass_mₑ": 0.85, "hole_masses_by_direction_mₑ": {"along b": 0.53, "along c": 0.67, "normal to the bc plane": 6.9}, "hole_density_of_states_mass_mₑ": 1.3, "effective_density_of_valence_states_at_300_K_per_cm3": 3.6e+19, "distance_to_the_next_valence_band_of_its_spin_eV": 0.31}, "structure": {"cell": {"a": 12.651, "b": 7.867, "c": 7.901, "beta": 128.89}, "sites": [["K", "4i", 0.2492, 0, 0.7941], ["Tc", "2a", 0, 0, 0], ["I", "8j", 0.033, 0.2457, 0.2762], ["Cl", "4i", 0.2358, 0, 0.1854]], "relaxed_in": "r²SCAN+rVV10", "starting_structure": "a calculated one from the Alexandria database"}, "ground_state": {"method": "r²SCAN+rVV10", "program": "dft", "energy_above_hull_meV_per_atom": 15, "magnetic_order": "antiferromagnetic"}, "notes_on_the_results": {"notes": ["Electrons: 3.62 mₑ along b, 5.46 along c and over 120 normal to the bc plane, with a harmonic mean of 6.41. Their density-of-states mass, with all bands and valleys, is 7.01 mₑ. At the edge's own wavevector, the next band of its spin lies 0.22 eV higher. Among the states within 0.1 eV of the edge, that vertical distance falls to about 0.05 eV.", "The magnetic cell is twice as large as the crystal's primitive cell. That folds the bands, so the next band can be the same one, brought from another wavevector."], "on_the_method": {"known_error": "We have no test on magnets or on bands as narrow as its electrons', whose masses depend strongly on the functional, and whose real carriers often hop as small polarons."}}, "run_times": {"this_property": ["r²SCAN+rVV10 single point with band energies, 5 runs (18 atoms, 64 k-points, spin-polarised): from 73 s (bands at 292 k-points) to 2.9 min (bands at 320 k-points) on 16 vCPUs, summing to 10 min.", "BoltzTraP2, band interpolation and Boltzmann transport (18 atoms, 12 bands, 561 irreducible k-points): 6 s on 4 vCPUs (Intel Xeon).", "Together these used 2.8 vCPU-hours."]}}